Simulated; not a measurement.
{"material": "amorphous Zr₅₅Hf₂₁Ti₁₅La₉ oxide", "family": "amorphous high-κ oxides", "design": {"base": "Zr", "second": "Hf", "second_percent": 21, "third": "Ti", "third_percent": 15, "fourth": "La", "fourth_percent": 9, "nitrogen": 0}, "nominal_atomic_percent": {"Hf": 7.11, "La": 3.05, "O": 66.16, "Ti": 5.08, "Zr": 18.61}, "method": "One cell of this glass, which learned potentials quenched from the melt and DFT then relaxed. One cell's values scatter about the glass's. Springs kept the hot anions from pairing. So fast a quench leaves more disorder than a real glass has, and the composition may really crystallise or unmix. VASP then calculated the cells in r²SCAN+rVV10 at one k-point, without spin. A cell counts as relaxed if no force is over 0.15 eV/Å. A learned potential proposes how the ions follow a strain or a field, and directions in which it slides are pinned. That can leave one cell's modulus a fifth too high. The moduli are Voigt's averages, an upper bound. Neighbours are counted within 1.32 times the cation's usual distance to its three nearest anions, and their means are over the cations. The mean bond length averages each kind of bond's median. The formation energy is from the elements' crystals and molecules, whose runs had their own cutoff and k-meshes, with no correction. The electrons' responses are plain r²SCAN's. The spectrum is of independent electrons on a finer mesh, with the empty bands raised by HSE06's shift. Tauc's line is fitted where α is 30,000 to 200,000 per cm, and no gap is given where it ends well below the cells' lowest transitions. The index is at 633 nm, from ε∞ in a finite field, with that spectrum's dispersion.", "check_against_measurements": {"summary": "Against measurements on dense films and bulk glasses of oxides and oxynitrides, this method's mean error, and its root-mean-square error in a change, were: density 1% low and 5% (45 cases); Young's modulus 18% low and 21% (29 cases); index 1% high and 3% (34 cases); dielectric constant κ 3% low and 37% (76 cases); Tauc gap 13% low and 23% (31 cases, and 1 with no value). Over amorphous materials of all sorts, they were 1% high and 2% for 50 bond lengths, and 1% high and 13% for 53 coordination numbers. No formation energy or thermal conductivity was compared.", "properties": {"density": {"bar": "met", "least_change_taken_as_resolved": "12%"}, "Young's modulus": {"bar": "missed, with an error in a change of 21% (23% among films), against a bar of 11% and 64% for predicting no change", "least_change_taken_as_resolved": "26%"}, "refractive index": {"bar": "missed, with an error in a change of 4.1% among films, against a bar of 3.5% and 19% for predicting no change", "least_change_taken_as_resolved": "7%"}, "dielectric constant κ": {"bar": "missed, with an error in a change of 37% (45% among films), against a bar of 15% and 90% for predicting no change", "least_change_taken_as_resolved": "57%"}, "Tauc gap": {"bar": "missed, with an error in a change of 23%, against a bar of 9% and 39% for predicting no change", "least_change_taken_as_resolved": "26%"}, "mean bond length": {"bar": "missed, with an error in a change of 2.7% among films, against a bar of 2% and 22% for predicting no change", "least_change_taken_as_resolved": "4%"}, "mean coordination number": {"bar": "missed, with an error in a change of 13% (15% among films), against a bar of 10% and 69% for predicting no change", "least_change_taken_as_resolved": "17%"}}}, "known_limit": "In the comparison with measurements, five of nine films with much La or Zr had a calculated κ of 1.6 to 1.8 times the measured one, though two of LaLuO₃ had a third too little. So a rise in κ that comes from adding either may not be real.", "atoms_in_the_cell": {"Hf": 7, "La": 4, "O": 68, "Ti": 5, "Zr": 19}, "density_g_per_cm3": 6.154, "youngs_modulus_gpa": 123.251, "mean_coordination": 6.4, "mean_bond_length_angstrom": 2.152, "formation_energy_ev_per_atom": -3.653, "static_dielectric_constant": 22.846, "refractive_index": 2.175, "tauc_gap_ev": 4.703, "bulk_modulus_gpa": 120.105, "shear_modulus_gpa": 46.371, "electronic_dielectric_constant": 4.566, "hse06_gap_between_levels_at_gamma_ev": 4.741, "failures": [], "structure_from_the_learned_potential": {"cubic_cell_side_angstrom": 10.964, "positions_angstrom": {"Hf": [[7.91, 6.385, 3.75], [5.252, 7.666, 5.834], [8.699, 7.155, 9.03], [4.912, 8.285, 0.077], [3.066, 4.979, 6.149], [5.293, 5.919, 8.958], [3.67, 3.386, 0.436]], "La": [[6.255, 1.137, 1.029], [5.315, 2.388, 8.232], [0.487, 1.568, 0.371], [8.989, 9.46, 2.305]], "O": [[4.162, 6.455, 7.26], [8.345, 5.392, 10.483], [5.085, 8.073, 8.961], [5.212, 4.215, 10.023], [6.019, 8.86, 1.682], [1.446, 10.754, 6.589], [4.39, 1.741, 10.475], [10.353, 1.724, 5.94], [2.339, 5.929, 2.817], [9.919, 10.21, 4.515], [7.605, 8.972, 9.167], [7.11, 0.608, 8.612], [7.811, 2.488, 3.373], [2.956, 3.205, 7.197], [4.917, 1.215, 4.957], [1.285, 5.546, 5.285], [1.804, 5.696, 7.816], [0.614, 7.764, 1.772], [3.913, 5.326, 1.091], [10.503, 2.381, 2.973], [7.366, 3.013, 0.14], [8.245, 3.58, 8.241], [3.738, 3.739, 4.49], [8.677, 4.705, 4.812], [4.527, 8.953, 4.406], [5.087, 10.202, 10.415], [6.769, 6.321, 5.509], [5.317, 3.399, 1.878], [4.338, 0.362, 8.172], [8.16, 10.904, 0.663], [1.733, 8.429, 3.867], [0.096, 3.022, 8.05], [7.937, 0.275, 6.032], [0.69, 8.082, 8.443], [4.479, 0.226, 2.472], [6.162, 5.871, 2.785], [10.096, 5.739, 8.25], [4.109, 6.268, 4.811], [5.502, 4.455, 7.237], [9.511, 7.763, 10.699], [6.625, 9.009, 6.582], [3.375, 6.726, 10.014], [9.761, 10.675, 7.82], [4.007, 9.021, 6.899], [3.23, 8.383, 1.216], [8.36, 4.726, 2.042], [7.272, 2.68, 6.259], [2.147, 10.917, 3.776], [2.35, 0.022, 0.569], [10.289, 7.214, 4.837], [2.627, 9.468, 9.342], [7.747, 8.386, 4.235], [6.055, 6.6, 10.842], [9.317, 7.943, 7.176], [10.692, 10.42, 10.314], [1.837, 7.917, 6.345], [0.086, 10.807, 2.171], [0.694, 5.981, 10.745], [1.746, 0.945, 9.013], [1.756, 2.042, 4.978], [8.707, 7.234, 2.13], [9.306, 1.67, 9.594], [2.671, 2.55, 1.973], [2.044, 3.51, 10.295], [7.125, 6.17, 8.197], [7.01, 10.832, 3.294], [10.651, 5.369, 2.782], [10.358, 3.795, 10.832]], "Ti": [[8.747, 3.443, 10.028], [0.723, 6.574, 3.71], [5.481, 9.83, 3.084], [3.329, 0.162, 9.944], [9.202, 3.659, 3.303]], "Zr": [[2.589, 9.479, 5.381], [6.868, 1.371, 4.747], [4.234, 5.14, 3.145], [3.36, 1.783, 3.725], [2.237, 6.605, 0.871], [7.397, 4.725, 6.659], [0.127, 6.81, 6.745], [1.419, 1.906, 7.031], [8.622, 9.293, 5.827], [6.558, 4.864, 0.88], [0.738, 4.583, 9.181], [8.701, 10.569, 9.754], [0.668, 10.086, 8.586], [2.818, 7.765, 8.262], [1.707, 9.577, 2.126], [5.783, 9.878, 8.247], [0.159, 0.867, 4.183], [9.843, 6.087, 0.881], [8.92, 1.657, 7.388]]}}, "structure_relaxed_by_dft": {"cubic_cell_side_angstrom": 10.95, "positions_angstrom": {"Hf": [[7.921, 6.378, 3.753], [5.241, 7.651, 5.83], [8.665, 7.14, 9.029], [4.929, 8.281, 0.074], [3.081, 4.97, 6.153], [5.269, 5.909, 8.943], [3.667, 3.388, 0.432]], "La": [[6.234, 1.124, 1.024], [5.34, 2.386, 8.23], [0.472, 1.588, 0.403], [8.968, 9.452, 2.298]], "O": [[4.151, 6.46, 7.245], [8.323, 5.391, 10.471], [5.067, 8.06, 8.947], [5.205, 4.206, 10.02], [6.042, 8.855, 1.674], [1.437, 10.732, 6.584], [4.377, 1.741, 10.465], [10.338, 1.731, 5.919], [2.343, 5.905, 2.799], [9.9, 10.204, 4.518], [7.575, 8.953, 9.164], [7.09, 0.607, 8.599], [7.833, 2.509, 3.37], [2.931, 3.205, 7.208], [4.929, 1.223, 4.928], [1.291, 5.537, 5.278], [1.8, 5.691, 7.802], [0.641, 7.759, 1.73], [3.955, 5.33, 1.089], [10.513, 2.38, 2.94], [7.345, 3.013, 0.156], [8.196, 3.575, 8.249], [3.727, 3.727, 4.503], [8.685, 4.707, 4.815], [4.52, 8.935, 4.399], [5.077, 10.198, 10.398], [6.757, 6.307, 5.493], [5.289, 3.378, 1.902], [4.31, 0.374, 8.158], [8.141, 10.893, 0.656], [1.72, 8.406, 3.85], [0.062, 3.005, 8.048], [7.927, 0.284, 6.028], [0.68, 8.068, 8.435], [4.467, 0.195, 2.461], [6.168, 5.86, 2.778], [10.066, 5.72, 8.241], [4.106, 6.255, 4.807], [5.47, 4.455, 7.22], [9.501, 7.752, 10.684], [6.615, 8.991, 6.58], [3.383, 6.696, 9.989], [9.746, 10.658, 7.804], [4.001, 9.015, 6.888], [3.252, 8.365, 1.208], [8.356, 4.726, 2.046], [7.27, 2.691, 6.249], [2.152, 10.893, 3.769], [2.34, 0.026, 0.562], [10.261, 7.189, 4.824], [2.617, 9.457, 9.336], [7.723, 8.379, 4.235], [6.067, 6.599, 10.807], [9.296, 7.925, 7.178], [10.67, 10.391, 10.305], [1.83, 7.905, 6.329], [0.089, 10.793, 2.171], [0.701, 5.958, 10.728], [1.731, 0.951, 9.009], [1.758, 2.032, 4.973], [8.727, 7.223, 2.142], [9.284, 1.667, 9.589], [2.652, 2.548, 1.965], [2.033, 3.503, 10.296], [7.099, 6.166, 8.173], [7.014, 10.83, 3.278], [10.647, 5.354, 2.782], [10.332, 3.799, 10.833]], "Ti": [[8.722, 3.44, 10.022], [0.743, 6.562, 3.724], [5.49, 9.807, 3.087], [3.314, 0.177, 9.922], [9.231, 3.677, 3.293]], "Zr": [[2.582, 9.463, 5.367], [6.882, 1.384, 4.729], [4.241, 5.12, 3.147], [3.357, 1.779, 3.713], [2.252, 6.59, 0.857], [7.392, 4.73, 6.648], [0.115, 6.799, 6.741], [1.407, 1.9, 7.019], [8.61, 9.285, 5.832], [6.54, 4.87, 0.883], [0.734, 4.573, 9.162], [8.687, 10.552, 9.739], [0.664, 10.073, 8.578], [2.8, 7.76, 8.247], [1.713, 9.56, 2.096], [5.761, 9.867, 8.234], [0.161, 0.86, 4.166], [9.84, 6.072, 0.88], [8.916, 1.67, 7.382]]}}, "run_times": ["melt and quench on the learned potential PET-MAD-S 1.6 (with VASP's single points, to correct its pressure), 6 runs (101 to 103 atoms): 5,973 to 6,719 s each on 4 vCPUs (AMD EPYC).", "r²SCAN+rVV10 relaxation in VASP, 6 runs (101 to 103 atoms): 353 to 1,108 s each on 16 vCPUs (AMD EPYC, Intel Xeon).", "r²SCAN response to a field in VASP, 4 runs (101 to 103 atoms): 1,808 to 3,565 s each on 16 vCPUs (AMD EPYC, Intel Xeon).", "r²SCAN+rVV10 force constants in VASP, 4 runs (101 to 103 atoms): 662 to 1,409 s each on 16 vCPUs (AMD EPYC, Intel Xeon).", "r²SCAN+rVV10 elastic constants in VASP, 6 runs (101 to 103 atoms): 992 to 3,644 s each on 16 vCPUs (AMD EPYC, Intel Xeon).", "HSE06 levels in VASP, 4 runs (101 to 103 atoms): 244 to 479 s each on 16 vCPUs (AMD EPYC, Intel Xeon).", "r²SCAN optical spectrum in VASP, 4 runs (101 to 103 atoms): 771 to 1,620 s each on 16 vCPUs (AMD EPYC, Intel Xeon)."]}